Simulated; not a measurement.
{"material": "amorphous Dy₀.₆Ga₀.₄O₁.₅ on 4H-SiC", "family": "amorphous insulators on GaN and silicon carbide", "design": {"channel": "4H-SiC", "host": "Dy", "guest": "Ga", "share": 0.4, "nitrogen": 0}, "what": "one periodic stack of amorphous Dy₀.₆Ga₀.₄O₁.₅ and 4H-SiC(0001), with two interfaces", "formula": "Dy24Ga16C120H24O72Si120", "method": "Quenched from the melt with the learned potential PET-MAD, and partly relaxed in r²SCAN (our DFT code) with the channel's inner planes held. The barriers use this stack's line-up, HSE06 edges for the channel, and dielectric-dependent PBE0 edges for the vibrating glass. The channel is two mirrored halves, whose backs are capped with hydrogen and face each other across a gap.", "check_against_measurements": {"summary": "Barriers for holes were compared with 18 photoemission values from three groups, mostly of simple oxides on GaN. A change of insulator within one group's values was 0.63 eV off, against 1.03 eV for predicting no change, but among the metal oxides alone it was hardly better than predicting no change. Barriers for electrons failed the same check (1.6 eV off, no better than no change), and oxynitrides, the interface's own dipole and the other properties are unchecked.", "properties": {"barrier for holes": {"bar": "missed, with an error in a change of 0.63 eV, where 0.5 was allowed and predicting no change gives 1.03", "least_change_taken_as_resolved": "0.65 eV"}}, "failed": {"barrier for electrons": "an error in a change of 1.63 eV, against a bar of 0.50 and 1.60 for predicting no change"}}, "known_limit": "Against 12 measured cases on GaN and SiC, ten of this method's conduction edges were within about 0.8 eV, as often high as low. MgO's was about 3 eV too low, and that of an oxide of Al and Ti 1.5 eV too high. So a change in the barrier for electrons between insulators was no better than predicting none. Where our DFT code holds a lanthanide's 4f shell in the core, it uses pslibrary's PAW files with an added f projector. That projector was set by agreement with VASP, so a repeat in VASP isn't wholly independent.", "caveats": ["The learned potential treated Dy as Y. DFT has Dy with its 4f shell in the core, so the edges leave out any 4f levels.", "By our own rule, a cell is partly crystallised if its cations' strongest Bragg peak is over half a perfect crystal's. Glassy ones have 0.15 to 0.4 of it, and some lie between.", "The hybrid's gaps of these glasses can miss those of real films by about 2 eV either way. Silica's is 9.9 eV against a measured 8.9 (Afanas'ev and Stesmans, 2000), and MgO's barriers on GaN are 2.3 eV for holes and 0.1 for electrons, against a measured 1.2 and 2.8 (Supardan and colleagues, 2019)."], "quench_ps": 13.8, "partly_crystallised": false, "strongest_bragg_peak_of_the_cations": 0.216, "barriers_ev": {"electrons": -0.172, "holes": 2.368}, "r2scan_gap_at_one_k_point_ev": 2.595, "largest_force_left_ev_angstrom": 0.079, "structure_from_learned_potential": {"lattice_angstrom": [[9.228, 5.328, 0.0], [-9.228, 5.328, 0.0], [0.0, 0.0, 44.914]], "sites_fractional": [["Si", 0.001, 0.5002, 0.609], ["Si", 0.168, 0.8358, 0.6079], ["Si", 0.9976, 0.0064, 0.6095], ["Si", 0.1693, 0.3366, 0.6096], ["Si", 0.3368, 0.6691, 0.61], ["Si", 0.3337, 0.1685, 0.6115], ["Si", 0.5052, 0.5043, 0.611], ["Si", 0.6692, 0.8302, 0.6093], ["Si", 0.5004, 0.0004, 0.611], ["Si", 0.668, 0.3338, 0.6124], ["Si", 0.8346, 0.6672, 0.6114], ["Si", 0.8245, 0.1607, 0.6103], ["C", 0.1687, 0.6675, 0.5955], ["C", 0.3352, 0.003, 0.5964], ["C", 0.1688, 0.1693, 0.5961], ["C", 0.3372, 0.5029, 0.5965], ["C", 0.5028, 0.8348, 0.5966], ["C", 0.5014, 0.3349, 0.5978], ["C", 0.6697, 0.6656, 0.5957], ["C", 0.8304, 0.9995, 0.5952], ["C", 0.6636, 0.1676, 0.5963], ["C", 0.8338, 0.5005, 0.597], ["C", 0.9993, 0.8362, 0.5968], ["C", 0.9974, 0.3304, 0.5969], ["Si", 0.1671, 0.6666, 0.5537], ["Si", 0.3341, 0.0012, 0.5542], ["Si", 0.1674, 0.1672, 0.5542], ["Si", 0.3344, 0.5006, 0.5543], ["Si", 0.5005, 0.8338, 0.5543], ["Si", 0.5002, 0.3335, 0.5549], ["Si", 0.6672, 0.6661, 0.554], ["Si", 0.8326, 0.9999, 0.5537], ["Si", 0.666, 0.167, 0.5544], ["Si", 0.8328, 0.4998, 0.5545], ["Si", 0.9992, 0.8336, 0.5543], ["Si", 0.9991, 0.3324, 0.5543], ["C", 0.1667, 0.5, 0.5402], ["C", 0.3333, 0.8333, 0.5402], ["C", 0.1667, 1.0, 0.5402], ["C", 0.3333, 0.3333, 0.5402], ["C", 0.5, 0.6667, 0.5402], ["C", 0.5, 0.1667, 0.5402], ["C", 0.6667, 0.5, 0.5402], ["C", 0.8333, 0.8333, 0.5402], ["C", 0.6667, 1.0, 0.5402], ["C", 0.8333, 0.3333, 0.5402], ["C", 0.0, 0.6667, 0.5402], ["C", 0.0, 0.1667, 0.5402], ["Si", 0.1667, 0.5, 0.498], ["Si", 0.3333, 0.8333, 0.498], ["Si", 0.1667, 1.0, 0.498], ["Si", 0.3333, 0.3333, 0.498], ["Si", 0.5, 0.6667, 0.498], ["Si", 0.5, 0.1667, 0.498], ["Si", 0.6667, 0.5, 0.498], ["Si", 0.8333, 0.8333, 0.498], ["Si", 0.6667, 1.0, 0.498], ["Si", 0.8333, 0.3333, 0.498], ["Si", 0.0, 0.6667, 0.498], ["Si", 0.0, 0.1667, 0.498], ["C", 0.1667, 0.6667, 0.484], ["C", 0.3333, 0.0, 0.484], ["C", 0.1667, 0.1667, 0.484], ["C", 0.3333, 0.5, 0.484], ["C", 0.5, 0.8333, 0.484], ["C", 0.5, 0.3333, 0.484], ["C", 0.6667, 0.6667, 0.484], ["C", 0.8333, 0.0, 0.484], ["C", 0.6667, 0.1667, 0.484], ["C", 0.8333, 0.5, 0.484], ["C", 0.0, 0.8333, 0.484], ["C", 0.0, 0.3333, 0.484], ["Si", 0.1667, 0.6667, 0.442], ["Si", 0.3333, 0.0, 0.442], ["Si", 0.1667, 0.1667, 0.442], ["Si", 0.3333, 0.5, 0.442], ["Si", 0.5, 0.8333, 0.442], ["Si", 0.5, 0.3333, 0.442], ["Si", 0.6667, 0.6667, 0.442], ["Si", 0.8333, 0.0, 0.442], ["Si", 0.6667, 0.1667, 0.442], ["Si", 0.8333, 0.5, 0.442], ["Si", 0.0, 0.8333, 0.442], ["Si", 0.0, 0.3333, 0.442], ["C", 1.0, 0.5, 0.4281], ["C", 0.1667, 0.8333, 0.4281], ["C", 0.0, 0.0, 0.4281], ["C", 0.1667, 0.3333, 0.4281], ["C", 0.3333, 0.6667, 0.4281], ["C", 0.3333, 0.1667, 0.4281], ["C", 0.5, 0.5, 0.4281], ["C", 0.6667, 0.8333, 0.4281], ["C", 0.5, 1.0, 0.4281], ["C", 0.6667, 0.3333, 0.4281], ["C", 0.8333, 0.6667, 0.4281], ["C", 0.8333, 0.1667, 0.4281], ["Si", 1.0, 0.5, 0.3859], ["Si", 0.1667, 0.8333, 0.3859], ["Si", 0.0, 0.0, 0.3859], ["Si", 0.1667, 0.3333, 0.3859], ["Si", 0.3333, 0.6667, 0.3859], ["Si", 0.3333, 0.1667, 0.3859], ["Si", 0.5, 0.5, 0.3859], ["Si", 0.6667, 0.8333, 0.3859], ["Si", 0.5, 1.0, 0.3859], ["Si", 0.6667, 0.3333, 0.3859], ["Si", 0.8333, 0.6667, 0.3859], ["Si", 0.8333, 0.1667, 0.3859], ["C", 0.1667, 0.6667, 0.3719], ["C", 0.3333, 0.0, 0.3719], ["C", 0.1667, 0.1667, 0.3719], ["C", 0.3333, 0.5, 0.3719], ["C", 0.5, 0.8333, 0.3719], ["C", 0.5, 0.3333, 0.3719], ["C", 0.6667, 0.6667, 0.3719], ["C", 0.8333, 0.0, 0.3719], ["C", 0.6667, 0.1667, 0.3719], ["C", 0.8333, 0.5, 0.3719], ["C", 0.0, 0.8333, 0.3719], ["C", 0.0, 0.3333, 0.3719], ["H", 0.1667, 0.6667, 0.348], ["H", 0.3333, 0.0, 0.348], ["H", 0.1667, 0.1667, 0.348], ["H", 0.3333, 0.5, 0.348], ["H", 0.5, 0.8333, 0.348], ["H", 0.5, 0.3333, 0.348], ["H", 0.6667, 0.6667, 0.348], ["H", 0.8333, 0.0, 0.348], ["H", 0.6667, 0.1667, 0.348], ["H", 0.8333, 0.5, 0.348], ["H", 0.0, 0.8333, 0.348], ["H", 0.0, 0.3333, 0.348], ["Si", 0.0007, 0.5063, 0.0017], ["Si", 0.1652, 0.8342, 0.9979], ["Si", 0.9977, 0.0012, 0.9998], ["Si", 0.1652, 0.3343, 0.0002], ["Si", 0.3331, 0.6721, 0.9976], ["Si", 0.3332, 0.1672, 0.9997], ["Si", 0.496, 0.5004, 0.9999], ["Si", 0.6685, 0.8346, 0.9994], ["Si", 0.5006, 0.0041, 0.0004], ["Si", 0.6678, 0.3394, 0.9992], ["Si", 0.8299, 0.6647, 0.0004], ["Si", 0.8325, 0.1697, 0.999], ["C", 0.1684, 0.6711, 0.0138], ["C", 0.3318, 0.0007, 0.0134], ["C", 0.1666, 0.1679, 0.0135], ["C", 0.3307, 0.5033, 0.013], ["C", 0.5011, 0.8358, 0.013], ["C", 0.4992, 0.3344, 0.0136], ["C", 0.6644, 0.6669, 0.0139], ["C", 0.8325, 0.003, 0.0135], ["C", 0.6674, 0.1715, 0.0133], ["C", 0.8322, 0.5015, 0.0146], ["C", 0.9981, 0.8338, 0.0131], ["C", 0.9991, 0.3356, 0.0139], ["Si", 0.1676, 0.6679, 0.0558], ["Si", 0.3326, 0.9997, 0.0557], ["Si", 0.1668, 0.1668, 0.0559], ["Si", 0.3328, 0.501, 0.0556], ["Si", 0.5, 0.8334, 0.0555], ["Si", 0.4999, 0.3333, 0.0558], ["Si", 0.6663, 0.6668, 0.056], ["Si", 0.833, 0.0005, 0.0558], ["Si", 0.667, 0.1677, 0.0557], ["Si", 0.8328, 0.5, 0.0564], ["Si", 0.9999, 0.8334, 0.0556], ["Si", 0.9998, 0.3334, 0.056], ["C", 0.1667, 0.5, 0.07], ["C", 0.3333, 0.8333, 0.07], ["C", 0.1667, 1.0, 0.07], ["C", 0.3333, 0.3333, 0.07], ["C", 0.5, 0.6667, 0.07], ["C", 0.5, 0.1667, 0.07], ["C", 0.6667, 0.5, 0.07], ["C", 0.8333, 0.8333, 0.07], ["C", 0.6667, 1.0, 0.07], ["C", 0.8333, 0.3333, 0.07], ["C", 0.0, 0.6667, 0.07], ["C", 0.0, 0.1667, 0.07], ["Si", 0.1667, 0.5, 0.1121], ["Si", 0.3333, 0.8333, 0.1121], ["Si", 0.1667, 1.0, 0.1121], ["Si", 0.3333, 0.3333, 0.1121], ["Si", 0.5, 0.6667, 0.1121], ["Si", 0.5, 0.1667, 0.1121], ["Si", 0.6667, 0.5, 0.1121], ["Si", 0.8333, 0.8333, 0.1121], ["Si", 0.6667, 1.0, 0.1121], ["Si", 0.8333, 0.3333, 0.1121], ["Si", 0.0, 0.6667, 0.1121], ["Si", 0.0, 0.1667, 0.1121], ["C", 0.1667, 0.6667, 0.1262], ["C", 0.3333, 0.0, 0.1262], ["C", 0.1667, 0.1667, 0.1262], ["C", 0.3333, 0.5, 0.1262], ["C", 0.5, 0.8333, 0.1262], ["C", 0.5, 0.3333, 0.1262], ["C", 0.6667, 0.6667, 0.1262], ["C", 0.8333, 0.0, 0.1262], ["C", 0.6667, 0.1667, 0.1262], ["C", 0.8333, 0.5, 0.1262], ["C", 0.0, 0.8333, 0.1262], ["C", 0.0, 0.3333, 0.1262], ["Si", 0.1667, 0.6667, 0.1682], ["Si", 0.3333, 0.0, 0.1682], ["Si", 0.1667, 0.1667, 0.1682], ["Si", 0.3333, 0.5, 0.1682], ["Si", 0.5, 0.8333, 0.1682], ["Si", 0.5, 0.3333, 0.1682], ["Si", 0.6667, 0.6667, 0.1682], ["Si", 0.8333, 0.0, 0.1682], ["Si", 0.6667, 0.1667, 0.1682], ["Si", 0.8333, 0.5, 0.1682], ["Si", 0.0, 0.8333, 0.1682], ["Si", 0.0, 0.3333, 0.1682], ["C", 1.0, 0.5, 0.1821], ["C", 0.1667, 0.8333, 0.1821], ["C", 0.0, 0.0, 0.1821], ["C", 0.1667, 0.3333, 0.1821], ["C", 0.3333, 0.6667, 0.1821], ["C", 0.3333, 0.1667, 0.1821], ["C", 0.5, 0.5, 0.1821], ["C", 0.6667, 0.8333, 0.1821], ["C", 0.5, 1.0, 0.1821], ["C", 0.6667, 0.3333, 0.1821], ["C", 0.8333, 0.6667, 0.1821], ["C", 0.8333, 0.1667, 0.1821], ["Si", 1.0, 0.5, 0.2242], ["Si", 0.1667, 0.8333, 0.2242], ["Si", 0.0, 0.0, 0.2242], ["Si", 0.1667, 0.3333, 0.2242], ["Si", 0.3333, 0.6667, 0.2242], ["Si", 0.3333, 0.1667, 0.2242], ["Si", 0.5, 0.5, 0.2242], ["Si", 0.6667, 0.8333, 0.2242], ["Si", 0.5, 1.0, 0.2242], ["Si", 0.6667, 0.3333, 0.2242], ["Si", 0.8333, 0.6667, 0.2242], ["Si", 0.8333, 0.1667, 0.2242], ["C", 0.1667, 0.6667, 0.2383], ["C", 0.3333, 0.0, 0.2383], ["C", 0.1667, 0.1667, 0.2383], ["C", 0.3333, 0.5, 0.2383], ["C", 0.5, 0.8333, 0.2383], ["C", 0.5, 0.3333, 0.2383], ["C", 0.6667, 0.6667, 0.2383], ["C", 0.8333, 0.0, 0.2383], ["C", 0.6667, 0.1667, 0.2383], ["C", 0.8333, 0.5, 0.2383], ["C", 0.0, 0.8333, 0.2383], ["C", 0.0, 0.3333, 0.2383], ["H", 0.1667, 0.6667, 0.2621], ["H", 0.3333, 0.0, 0.2621], ["H", 0.1667, 0.1667, 0.2621], ["H", 0.3333, 0.5, 0.2621], ["H", 0.5, 0.8333, 0.2621], ["H", 0.5, 0.3333, 0.2621], ["H", 0.6667, 0.6667, 0.2621], ["H", 0.8333, 0.0, 0.2621], ["H", 0.6667, 0.1667, 0.2621], ["H", 0.8333, 0.5, 0.2621], ["H", 0.0, 0.8333, 0.2621], ["H", 0.0, 0.3333, 0.2621], ["O", 0.036, 0.1334, 0.8753], ["Dy", 0.1693, 0.1564, 0.9327], ["Ga", 0.6192, 0.3867, 0.7275], ["O", 0.8622, 0.069, 0.7688], ["Ga", 0.4411, 0.5233, 0.9281], ["O", 0.0579, 0.9427, 0.909], ["O", 0.4883, 0.4891, 0.9641], ["Dy", 0.0733, 0.3598, 0.8713], ["O", 0.5009, 0.9992, 0.6475], ["O", 0.9834, 0.3789, 0.7045], ["O", 0.6213, 0.4308, 0.7669], ["O", 0.1444, 0.1728, 0.6996], ["Dy", 0.8474, 0.9058, 0.736], ["Ga", 0.1789, 0.6785, 0.6617], ["Ga", 0.5821, 0.7197, 0.8784], ["O", 0.7857, 0.9887, 0.8303], ["O", 0.6591, 0.6425, 0.8505], ["Dy", 0.2589, 0.4068, 0.8029], ["O", 0.3811, 0.0712, 0.7685], ["O", 0.1758, 0.3443, 0.6459], ["O", 0.3879, 0.0078, 0.8299], ["O", 0.8404, 0.1831, 0.962], ["Dy", 0.8411, 0.2357, 0.7417], ["Ga", 0.1245, 0.0192, 0.8719], ["O", 0.9335, 0.4778, 0.8566], ["O", 0.7583, 0.2465, 0.7919], ["O", 0.3287, 0.3546, 0.9073], ["Dy", 0.5245, 0.2244, 0.8041], ["O", 0.6727, 0.3324, 0.649], ["O", 0.4376, 0.2917, 0.7112], ["O", 0.7, 0.2879, 0.7118], ["Dy", 0.1202, 0.6776, 0.9262], ["O", 0.8231, 0.202, 0.8789], ["O", 0.5057, 0.0124, 0.9015], ["O", 0.9577, 0.83, 0.7059], ["Ga", 0.6818, 0.6675, 0.6721], ["O", 0.3241, 0.1181, 0.883], ["O", 0.2434, 0.7765, 0.8792], ["O", 0.1836, 0.6744, 0.8168], ["O", 0.2256, 0.7773, 0.7523], ["Dy", 0.6271, 0.7635, 0.8123], ["O", 0.3783, 0.3063, 0.8232], ["O", 0.9944, 0.0028, 0.9633], ["O", 0.6495, 0.7629, 0.705], ["O", 0.9997, 0.5087, 0.9649], ["O", 0.8886, 0.6301, 0.8083], ["Dy", 0.5026, 0.1695, 0.9324], ["Dy", 0.4679, 0.3719, 0.8668], ["O", 0.3396, 0.6868, 0.961], ["Dy", 0.8574, 0.4883, 0.6831], ["O", 0.6686, 0.3498, 0.9621], ["Dy", 0.5293, 0.8648, 0.9339], ["Dy", 0.1608, 0.5505, 0.7313], ["O", 0.4339, 0.6257, 0.7866], ["O", 0.1701, 0.8326, 0.6446], ["O", 0.3327, 0.1669, 0.6486], ["Ga", 0.7576, 0.3262, 0.8722], ["Ga", 0.9973, 0.3482, 0.9482], ["O", 0.2797, 0.5038, 0.8501], ["Dy", 0.4962, 0.5676, 0.7456], ["Dy", 0.2415, 0.1474, 0.7415], ["O", 0.9208, 0.5893, 0.7459], ["Dy", 0.6341, 0.9355, 0.6801], ["O", 0.6904, 0.5407, 0.7014], ["Dy", 0.8511, 0.8218, 0.9319], ["Dy", 0.1908, 0.875, 0.8012], ["O", 0.6789, 0.8363, 0.9627], ["Dy", 0.4987, 0.1528, 0.6806], ["Ga", 0.0601, 0.7785, 0.7324], ["O", 0.8259, 0.0686, 0.7081], ["O", 0.1506, 0.3238, 0.963], ["Ga", 0.7998, 0.6067, 0.7727], ["O", 0.5075, 0.0154, 0.9639], ["O", 0.8025, 0.1397, 0.6463], ["O", 0.5019, 0.7901, 0.8488], ["O", 0.3325, 0.1641, 0.9625], ["O", 0.8301, 0.6626, 0.6484], ["O", 0.6738, 0.814, 0.6455], ["Dy", 0.9865, 0.2136, 0.6756], ["O", 0.0613, 0.8843, 0.8426], ["O", 0.0675, 0.9205, 0.7609], ["Ga", 0.8298, 0.0402, 0.8698], ["O", 0.9052, 0.6387, 0.9088], ["O", 0.3132, 0.3533, 0.7608], ["O", 0.1009, 0.6728, 0.6977], ["O", 0.7215, 0.7271, 0.7689], ["Ga", 0.378, 0.9757, 0.8706], ["Ga", 0.8579, 0.1459, 0.8047], ["O", 0.0499, 0.406, 0.767], ["O", 0.2796, 0.9999, 0.7083], ["O", 0.993, 0.0249, 0.6453], ["O", 0.5246, 0.9903, 0.7139], ["O", 0.6335, 0.5931, 0.9123], ["O", 0.6565, 0.3505, 0.9036], ["O", 0.7325, 0.8893, 0.8964], ["O", 0.6311, 0.3283, 0.8453], ["O", 0.3339, 0.6743, 0.6469], ["O", 0.0666, 0.4467, 0.9139], ["Dy", 0.891, 0.6651, 0.8575], ["O", 0.3379, 0.537, 0.711], ["Ga", 0.374, 0.9502, 0.7375], ["Ga", 0.7372, 0.5075, 0.932], ["Dy", 0.9696, 0.4721, 0.8056], ["O", 0.4342, 0.6667, 0.906], ["O", 0.517, 0.5171, 0.648], ["O", 0.022, 0.2959, 0.8222], ["Ga", 0.3002, 0.6884, 0.8491], ["Dy", 0.1177, 0.9699, 0.6745], ["Dy", 0.3395, 0.3819, 0.6798], ["O", 0.1621, 0.8279, 0.9619], ["O", 0.0126, 0.5131, 0.6457], ["O", 0.8203, 0.6519, 0.9639]]}, "structure_after_r2scan": {"lattice_angstrom": [[9.228, 5.328, 0.0], [-9.228, 5.328, 0.0], [0.0, 0.0, 44.914]], "sites_fractional": [["Si", 0.0009, 0.498, 0.6089], ["Si", 0.1679, 0.8331, 0.6081], ["Si", 0.9976, 0.0039, 0.6097], ["Si", 0.1695, 0.3345, 0.6098], ["Si", 0.3365, 0.6671, 0.6104], ["Si", 0.3338, 0.1662, 0.6116], ["Si", 0.5048, 0.502, 0.6109], ["Si", 0.6692, 0.8278, 0.6093], ["Si", 0.5006, 0.9978, 0.6111], ["Si", 0.6678, 0.3313, 0.6122], ["Si", 0.8344, 0.6649, 0.6113], ["Si", 0.8248, 0.1584, 0.6104], ["C", 0.1684, 0.6656, 0.5956], ["C", 0.335, 0.0006, 0.5966], ["C", 0.1688, 0.1673, 0.5963], ["C", 0.3369, 0.5012, 0.5967], ["C", 0.5025, 0.8326, 0.5967], ["C", 0.5011, 0.3329, 0.5978], ["C", 0.6694, 0.6635, 0.5957], ["C", 0.8308, 0.9975, 0.5953], ["C", 0.6642, 0.1656, 0.5964], ["C", 0.8336, 0.4984, 0.597], ["C", 0.9996, 0.8342, 0.597], ["C", 0.9978, 0.3287, 0.597], ["Si", 0.1672, 0.6664, 0.5538], ["Si", 0.3341, 0.0008, 0.5543], ["Si", 0.1674, 0.1668, 0.5543], ["Si", 0.3343, 0.5003, 0.5543], ["Si", 0.5005, 0.8333, 0.5544], ["Si", 0.5001, 0.3331, 0.5549], ["Si", 0.6672, 0.6657, 0.554], ["Si", 0.8326, 0.9995, 0.5538], ["Si", 0.666, 0.1665, 0.5544], ["Si", 0.8327, 0.4994, 0.5545], ["Si", 0.9993, 0.8333, 0.5544], ["Si", 0.9991, 0.3318, 0.5544], ["C", 0.1667, 0.5, 0.5402], ["C", 0.3333, 0.8333, 0.5402], ["C", 0.1667, 1.0, 0.5402], ["C", 0.3333, 0.3333, 0.5402], ["C", 0.5, 0.6667, 0.5402], ["C", 0.5, 0.1667, 0.5402], ["C", 0.6667, 0.5, 0.5402], ["C", 0.8333, 0.8333, 0.5402], ["C", 0.6667, 1.0, 0.5402], ["C", 0.8333, 0.3333, 0.5402], ["C", 0.0, 0.6667, 0.5402], ["C", 0.0, 0.1667, 0.5402], ["Si", 0.1667, 0.5, 0.498], ["Si", 0.3333, 0.8333, 0.498], ["Si", 0.1667, 1.0, 0.498], ["Si", 0.3333, 0.3333, 0.498], ["Si", 0.5, 0.6667, 0.498], ["Si", 0.5, 0.1667, 0.498], ["Si", 0.6667, 0.5, 0.498], ["Si", 0.8333, 0.8333, 0.498], ["Si", 0.6667, 1.0, 0.498], ["Si", 0.8333, 0.3333, 0.498], ["Si", 0.0, 0.6667, 0.498], ["Si", 0.0, 0.1667, 0.498], ["C", 0.1667, 0.6667, 0.484], ["C", 0.3333, 0.0, 0.484], ["C", 0.1667, 0.1667, 0.484], ["C", 0.3333, 0.5, 0.484], ["C", 0.5, 0.8333, 0.484], ["C", 0.5, 0.3333, 0.484], ["C", 0.6667, 0.6667, 0.484], ["C", 0.8333, 0.0, 0.484], ["C", 0.6667, 0.1667, 0.484], ["C", 0.8333, 0.5, 0.484], ["C", 0.0, 0.8333, 0.484], ["C", 0.0, 0.3333, 0.484], ["Si", 0.1667, 0.6667, 0.442], ["Si", 0.3333, 0.0, 0.442], ["Si", 0.1667, 0.1667, 0.442], ["Si", 0.3333, 0.5, 0.442], ["Si", 0.5, 0.8333, 0.442], ["Si", 0.5, 0.3333, 0.442], ["Si", 0.6667, 0.6667, 0.442], ["Si", 0.8333, 0.0, 0.442], ["Si", 0.6667, 0.1667, 0.442], ["Si", 0.8333, 0.5, 0.442], ["Si", 0.0, 0.8333, 0.442], ["Si", 0.0, 0.3333, 0.442], ["C", 1.0, 0.5, 0.4281], ["C", 0.1667, 0.8333, 0.4281], ["C", 0.0, 0.0, 0.4281], ["C", 0.1667, 0.3333, 0.4281], ["C", 0.3333, 0.6667, 0.4281], ["C", 0.3333, 0.1667, 0.4281], ["C", 0.5, 0.5, 0.4281], ["C", 0.6667, 0.8333, 0.4281], ["C", 0.5, 1.0, 0.4281], ["C", 0.6667, 0.3333, 0.4281], ["C", 0.8333, 0.6667, 0.4281], ["C", 0.8333, 0.1667, 0.4281], ["Si", 1.0, 0.5, 0.3859], ["Si", 0.1667, 0.8333, 0.3859], ["Si", 0.0, 0.0, 0.3859], ["Si", 0.1667, 0.3333, 0.3859], ["Si", 0.3333, 0.6667, 0.3859], ["Si", 0.3333, 0.1667, 0.3859], ["Si", 0.5, 0.5, 0.3859], ["Si", 0.6667, 0.8333, 0.3859], ["Si", 0.5, 1.0, 0.3859], ["Si", 0.6667, 0.3333, 0.3859], ["Si", 0.8333, 0.6667, 0.3859], ["Si", 0.8333, 0.1667, 0.3859], ["C", 0.1667, 0.6667, 0.3719], ["C", 0.3333, 0.0, 0.3719], ["C", 0.1667, 0.1667, 0.3719], ["C", 0.3333, 0.5, 0.3719], ["C", 0.5, 0.8333, 0.3719], ["C", 0.5, 0.3333, 0.3719], ["C", 0.6667, 0.6667, 0.3719], ["C", 0.8333, 0.0, 0.3719], ["C", 0.6667, 0.1667, 0.3719], ["C", 0.8333, 0.5, 0.3719], ["C", 0.0, 0.8333, 0.3719], ["C", 0.0, 0.3333, 0.3719], ["H", 0.1667, 0.6667, 0.348], ["H", 0.3333, 0.0, 0.348], ["H", 0.1667, 0.1667, 0.348], ["H", 0.3333, 0.5, 0.348], ["H", 0.5, 0.8333, 0.348], ["H", 0.5, 0.3333, 0.348], ["H", 0.6667, 0.6667, 0.348], ["H", 0.8333, 0.0, 0.348], ["H", 0.6667, 0.1667, 0.348], ["H", 0.8333, 0.5, 0.348], ["H", 0.0, 0.8333, 0.348], ["H", 0.0, 0.3333, 0.348], ["Si", 0.0003, 0.5044, 0.0018], ["Si", 0.1644, 0.8328, 0.9982], ["Si", 0.9969, 0.9993, 0.0001], ["Si", 0.1653, 0.3325, 0.0004], ["Si", 0.3319, 0.6707, 0.9979], ["Si", 0.333, 0.1656, 1.0], ["Si", 0.4958, 0.4993, 0.0005], ["Si", 0.6684, 0.8334, 0.9996], ["Si", 0.5003, 0.0026, 0.0004], ["Si", 0.6671, 0.3374, 0.9994], ["Si", 0.8297, 0.6631, 0.0007], ["Si", 0.8322, 0.1682, 0.9993], ["C", 0.1674, 0.6695, 0.0139], ["C", 0.3317, 0.9992, 0.0135], ["C", 0.1663, 0.1662, 0.0136], ["C", 0.3302, 0.502, 0.0132], ["C", 0.5007, 0.8345, 0.0129], ["C", 0.499, 0.3332, 0.0138], ["C", 0.6645, 0.6659, 0.0141], ["C", 0.8321, 0.0017, 0.0137], ["C", 0.6668, 0.1698, 0.0134], ["C", 0.8321, 0.4998, 0.0146], ["C", 0.9977, 0.8326, 0.0133], ["C", 0.9993, 0.3344, 0.014], ["Si", 0.1673, 0.6675, 0.0558], ["Si", 0.3327, 0.9994, 0.0557], ["Si", 0.1668, 0.1664, 0.0559], ["Si", 0.3324, 0.5007, 0.0556], ["Si", 0.4999, 0.8331, 0.0555], ["Si", 0.4999, 0.3329, 0.0559], ["Si", 0.6662, 0.6667, 0.056], ["Si", 0.8328, 0.0002, 0.0558], ["Si", 0.6669, 0.1674, 0.0557], ["Si", 0.8327, 0.4997, 0.0564], ["Si", 0.9997, 0.833, 0.0556], ["Si", 0.9998, 0.3333, 0.0561], ["C", 0.1667, 0.5, 0.07], ["C", 0.3333, 0.8333, 0.07], ["C", 0.1667, 1.0, 0.07], ["C", 0.3333, 0.3333, 0.07], ["C", 0.5, 0.6667, 0.07], ["C", 0.5, 0.1667, 0.07], ["C", 0.6667, 0.5, 0.07], ["C", 0.8333, 0.8333, 0.07], ["C", 0.6667, 1.0, 0.07], ["C", 0.8333, 0.3333, 0.07], ["C", 0.0, 0.6667, 0.07], ["C", 0.0, 0.1667, 0.07], ["Si", 0.1667, 0.5, 0.1121], ["Si", 0.3333, 0.8333, 0.1121], ["Si", 0.1667, 1.0, 0.1121], ["Si", 0.3333, 0.3333, 0.1121], ["Si", 0.5, 0.6667, 0.1121], ["Si", 0.5, 0.1667, 0.1121], ["Si", 0.6667, 0.5, 0.1121], ["Si", 0.8333, 0.8333, 0.1121], ["Si", 0.6667, 1.0, 0.1121], ["Si", 0.8333, 0.3333, 0.1121], ["Si", 0.0, 0.6667, 0.1121], ["Si", 0.0, 0.1667, 0.1121], ["C", 0.1667, 0.6667, 0.1262], ["C", 0.3333, 0.0, 0.1262], ["C", 0.1667, 0.1667, 0.1262], ["C", 0.3333, 0.5, 0.1262], ["C", 0.5, 0.8333, 0.1262], ["C", 0.5, 0.3333, 0.1262], ["C", 0.6667, 0.6667, 0.1262], ["C", 0.8333, 0.0, 0.1262], ["C", 0.6667, 0.1667, 0.1262], ["C", 0.8333, 0.5, 0.1262], ["C", 0.0, 0.8333, 0.1262], ["C", 0.0, 0.3333, 0.1262], ["Si", 0.1667, 0.6667, 0.1682], ["Si", 0.3333, 0.0, 0.1682], ["Si", 0.1667, 0.1667, 0.1682], ["Si", 0.3333, 0.5, 0.1682], ["Si", 0.5, 0.8333, 0.1682], ["Si", 0.5, 0.3333, 0.1682], ["Si", 0.6667, 0.6667, 0.1682], ["Si", 0.8333, 0.0, 0.1682], ["Si", 0.6667, 0.1667, 0.1682], ["Si", 0.8333, 0.5, 0.1682], ["Si", 0.0, 0.8333, 0.1682], ["Si", 0.0, 0.3333, 0.1682], ["C", 1.0, 0.5, 0.1821], ["C", 0.1667, 0.8333, 0.1821], ["C", 0.0, 0.0, 0.1821], ["C", 0.1667, 0.3333, 0.1821], ["C", 0.3333, 0.6667, 0.1821], ["C", 0.3333, 0.1667, 0.1821], ["C", 0.5, 0.5, 0.1821], ["C", 0.6667, 0.8333, 0.1821], ["C", 0.5, 1.0, 0.1821], ["C", 0.6667, 0.3333, 0.1821], ["C", 0.8333, 0.6667, 0.1821], ["C", 0.8333, 0.1667, 0.1821], ["Si", 1.0, 0.5, 0.2242], ["Si", 0.1667, 0.8333, 0.2242], ["Si", 0.0, 0.0, 0.2242], ["Si", 0.1667, 0.3333, 0.2242], ["Si", 0.3333, 0.6667, 0.2242], ["Si", 0.3333, 0.1667, 0.2242], ["Si", 0.5, 0.5, 0.2242], ["Si", 0.6667, 0.8333, 0.2242], ["Si", 0.5, 1.0, 0.2242], ["Si", 0.6667, 0.3333, 0.2242], ["Si", 0.8333, 0.6667, 0.2242], ["Si", 0.8333, 0.1667, 0.2242], ["C", 0.1667, 0.6667, 0.2383], ["C", 0.3333, 0.0, 0.2383], ["C", 0.1667, 0.1667, 0.2383], ["C", 0.3333, 0.5, 0.2383], ["C", 0.5, 0.8333, 0.2383], ["C", 0.5, 0.3333, 0.2383], ["C", 0.6667, 0.6667, 0.2383], ["C", 0.8333, 0.0, 0.2383], ["C", 0.6667, 0.1667, 0.2383], ["C", 0.8333, 0.5, 0.2383], ["C", 0.0, 0.8333, 0.2383], ["C", 0.0, 0.3333, 0.2383], ["H", 0.1667, 0.6667, 0.2621], ["H", 0.3333, 0.0, 0.2621], ["H", 0.1667, 0.1667, 0.2621], ["H", 0.3333, 0.5, 0.2621], ["H", 0.5, 0.8333, 0.2621], ["H", 0.5, 0.3333, 0.2621], ["H", 0.6667, 0.6667, 0.2621], ["H", 0.8333, 0.0, 0.2621], ["H", 0.6667, 0.1667, 0.2621], ["H", 0.8333, 0.5, 0.2621], ["H", 0.0, 0.8333, 0.2621], ["H", 0.0, 0.3333, 0.2621], ["O", 0.0358, 0.1276, 0.8753], ["Dy", 0.1679, 0.1501, 0.9333], ["Ga", 0.6214, 0.3805, 0.7272], ["O", 0.8529, 0.0536, 0.7688], ["Ga", 0.4478, 0.5143, 0.928], ["O", 0.0554, 0.9364, 0.909], ["O", 0.4865, 0.4875, 0.9649], ["Dy", 0.0668, 0.3515, 0.8714], ["O", 0.5012, 0.9953, 0.6478], ["O", 0.9816, 0.3707, 0.7045], ["O", 0.6184, 0.4196, 0.7668], ["O", 0.1464, 0.1658, 0.6995], ["Dy", 0.841, 0.892, 0.7358], ["Ga", 0.1763, 0.6728, 0.6619], ["Ga", 0.5817, 0.7104, 0.879], ["O", 0.7821, 0.9787, 0.8307], ["O", 0.657, 0.6289, 0.8516], ["Dy", 0.2549, 0.3945, 0.804], ["O", 0.377, 0.0585, 0.7685], ["O", 0.1769, 0.341, 0.6462], ["O", 0.3862, 0.9945, 0.8294], ["O", 0.8402, 0.1809, 0.9624], ["Dy", 0.8385, 0.2246, 0.7415], ["Ga", 0.1225, 0.0108, 0.8719], ["O", 0.9285, 0.4637, 0.8568], ["O", 0.7538, 0.2351, 0.7919], ["O", 0.3413, 0.3419, 0.9085], ["Dy", 0.5211, 0.2116, 0.8039], ["O", 0.6718, 0.3281, 0.649], ["O", 0.4376, 0.2873, 0.712], ["O", 0.7, 0.2803, 0.7113], ["Dy", 0.1265, 0.6724, 0.9273], ["O", 0.8211, 0.1908, 0.8806], ["O", 0.5007, 0.0035, 0.902], ["O", 0.961, 0.8249, 0.7067], ["Ga", 0.6811, 0.6613, 0.6717], ["O", 0.3216, 0.1068, 0.8819], ["O", 0.2424, 0.7655, 0.8791], ["O", 0.1782, 0.6611, 0.817], ["O", 0.2249, 0.7672, 0.7518], ["Dy", 0.6285, 0.7509, 0.8134], ["O", 0.3782, 0.2967, 0.8231], ["O", 0.9934, 0.9985, 0.9636], ["O", 0.6493, 0.7564, 0.7043], ["O", 0.0006, 0.5052, 0.965], ["O", 0.8763, 0.6125, 0.8101], ["Dy", 0.5006, 0.1651, 0.9326], ["Dy", 0.4692, 0.3594, 0.8667], ["O", 0.3351, 0.6858, 0.9611], ["Dy", 0.8552, 0.4787, 0.6822], ["O", 0.6678, 0.3452, 0.9621], ["Dy", 0.5252, 0.856, 0.9343], ["Dy", 0.1574, 0.54, 0.7314], ["O", 0.4321, 0.6118, 0.7879], ["O", 0.1696, 0.8279, 0.645], ["O", 0.3333, 0.1637, 0.6489], ["Ga", 0.7532, 0.3118, 0.8729], ["Ga", 0.9976, 0.3442, 0.9486], ["O", 0.2762, 0.492, 0.8508], ["Dy", 0.4895, 0.5489, 0.7471], ["Dy", 0.2387, 0.1359, 0.7414], ["O", 0.9214, 0.5807, 0.748], ["Dy", 0.637, 0.9329, 0.6797], ["O", 0.6937, 0.5354, 0.7014], ["Dy", 0.8503, 0.8171, 0.9327], ["Dy", 0.1895, 0.8641, 0.8014], ["O", 0.6785, 0.834, 0.9628], ["Dy", 0.498, 0.1474, 0.6804], ["Ga", 0.0574, 0.7674, 0.7332], ["O", 0.828, 0.0601, 0.7082], ["O", 0.1503, 0.3189, 0.9631], ["Ga", 0.7954, 0.5956, 0.7739], ["O", 0.5079, 0.0124, 0.9638], ["O", 0.8033, 0.1363, 0.6467], ["O", 0.4999, 0.7768, 0.8489], ["O", 0.3318, 0.1605, 0.9628], ["O", 0.8305, 0.6581, 0.6485], ["O", 0.6734, 0.8095, 0.6455], ["Dy", 0.9881, 0.2072, 0.6755], ["O", 0.061, 0.8742, 0.8427], ["O", 0.0661, 0.9098, 0.7616], ["Ga", 0.8295, 0.0315, 0.87], ["O", 0.9112, 0.6298, 0.9097], ["O", 0.3095, 0.3387, 0.7621], ["O", 0.0963, 0.6625, 0.698], ["O", 0.7171, 0.7144, 0.7691], ["Ga", 0.3767, 0.9659, 0.8703], ["Ga", 0.8528, 0.1339, 0.8045], ["O", 0.0443, 0.3923, 0.7667], ["O", 0.2833, 0.9951, 0.7079], ["O", 0.9936, 0.0207, 0.6457], ["O", 0.5272, 0.9832, 0.7145], ["O", 0.6418, 0.5914, 0.9138], ["O", 0.6576, 0.3463, 0.9037], ["O", 0.732, 0.8807, 0.8965], ["O", 0.6225, 0.3029, 0.846], ["O", 0.3327, 0.6713, 0.6473], ["O", 0.0691, 0.4399, 0.9143], ["Dy", 0.8953, 0.6559, 0.859], ["O", 0.3347, 0.5237, 0.7123], ["Ga", 0.3733, 0.941, 0.7372], ["Ga", 0.7434, 0.5028, 0.9325], ["Dy", 0.9634, 0.4599, 0.8053], ["O", 0.4346, 0.6552, 0.9067], ["O", 0.5162, 0.5127, 0.6481], ["O", 0.0163, 0.285, 0.8222], ["Ga", 0.2983, 0.6768, 0.8491], ["Dy", 0.1173, 0.9633, 0.6746], ["Dy", 0.3407, 0.3753, 0.6797], ["O", 0.1606, 0.8255, 0.9621], ["O", 0.012, 0.5083, 0.6457], ["O", 0.8213, 0.6488, 0.9643]]}, "definitions": "The barrier for holes is the channel's valence edge less the insulator's, and that for electrons is the insulator's conduction edge less the channel's. By our own rule, the glass's valence edge passes over one filled level for every 20 anions, which in oxides usually puts it 0.2 to 0.7 eV under the highest, and with nitrogen can put it further. Its conduction edge passes over up to as many empty levels that are spread over fewer than ten atoms.", "run_times": ["r²SCAN and HSE06 on the channel's crystal in our DFT code (8 atoms): 8 s on 16 vCPUs (Intel Xeon).", "melt, quench and vibrations of the glass with PET-MAD, 6 runs (105 atoms): 1,174 to 2,427 s each on 4 vCPUs (AMD EPYC, Intel Xeon).", "r²SCAN relaxation of the glass in our DFT code, 6 runs (105 atoms): 135 to 325 s each on 16 vCPUs (AMD EPYC, Intel Xeon).", "levels of the glass in our DFT code, once with HSE06 and twice with dielectric-dependent PBE0, 6 runs (105 atoms): 336 to 485 s each on 16 vCPUs (AMD EPYC, Intel Xeon).", "melt and quench of the insulator on the channel with PET-MAD, 10 runs (280 atoms): 1,109 to 2,265 s each on 16 vCPUs (AMD EPYC).", "r²SCAN relaxation of the stack in our DFT code, 10 runs (376 atoms): 251 to 474 s each on 16 vCPUs (AMD EPYC, Intel Xeon)."]}